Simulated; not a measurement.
{"formula": "Tm2Te3", "space_group": "Fddd", "property": "vacancy", "of": {"defect": "Tm vacancy", "site": ["Tm", "16g", 0.125, 0.125, 0.3753], "charge": 0}, "method": {"name": "r²SCAN+rVV10 supercell, relaxed in a fixed cell", "program": "our DFT code", "known_error": "In 25 pure metals the vacancy's energy was 0.3 eV from the measured one on average and up to 1.1 eV off, and five vacancies other than O's in compounds with a gap were 0.2 to 1.1 eV too low; no alloy or metallic compound was checked, and of magnetic compounds only two oxides, whose O vacancies were 0.3 and 0.9 eV too high."}, "notes": ["It is in a supercell of 60 atoms that repeats every 12.1 Å.", "The 4f electrons of Tm are held in the core, so a vacancy's electrons or holes can't change their number here. If they do in the real crystal, the vacancy takes less energy.", "In the compound the chemical potential of Tm is at most its element's, and wherever it is lower, the vacancy costs less by as much.", "This functional tends to spread holes that may really be localised, with a distortion and a deep level, and no starting structure was made to localise a single one.", "Only the neutral defect was calculated, though in a crystal with a gap a charged one may cost less.", "An element's sites are numbered in the order in which the structure lists them.", "The values leave out spin–orbit coupling.", "The remaining notes are on the crystal's structure and ground state.", "Tm is calculated as trivalent, with its 4f electrons held in the core, so their moment and levels are left out. Its PAW file is pslibrary's, regenerated with an added f projector that was set by agreement with VASP.", "Tm's empty 4f level may really lie below the conduction band, and narrow the gap.", "Without spin–orbit coupling, a narrow gap in r²SCAN+rVV10 of a compound of Sb, Te, Hg or Tl can be too wide as well as too narrow.", "With spin–orbit coupling a gap in r²SCAN+rVV10 is usually too narrow, so it needn't be nearer the real one than the gap without.", "The ground state's values with spin–orbit coupling are our DFT code's without it, plus the changes that VASP finds in r²SCAN, since our DFT code can't add it with our PAW files that hold 4f electrons in the core."], "caution": "The crystal's structure or ground state is in some doubt; see the notes after the results.", "structure": {"origin_choice": 2, "cell": {"a": 8.553, "b": 12.073, "c": 25.591}, "sites": [["Tm", "16g", 0.125, 0.125, 0.0422], ["Tm", "16g", 0.125, 0.125, 0.3753], ["Te", "16e", 0.378, 0.125, 0.125], ["Te", "32h", 0.1245, 0.3756, 0.2082]], "relaxed_in": "r²SCAN+rVV10", "starting_structure": "a calculated one from the Materials Project"}, "values": {"formation_energy_with_its_atom_put_in_its_element_eV": 6.2, "the_same_with_no_atom_moved_eV": 6.47, "element_as": "hcp Tm (space group P6_3/mmc; taken without spin, though weak 5d moments would lower that metal by about 25 meV per atom in r²SCAN with 4f frozen)", "change_of_net_moment_without_4f_moments_muB": null}, "ground_state": {"method": "r²SCAN+rVV10", "program": "our DFT code", "energy_above_hull_meV_per_atom": 0, "magnetic_order_without_4f_moments": "none"}, "notes_on_the_results": {"notes": ["Of the sites that DFT relaxed, the cheapest is Tm2.", "Relaxing moves the nearest atoms: 6 Te by 0.02 Å inwards on average.", "It has no moment in this cell, where both spins share an odd number of electrons equally, though a lone vacancy would have at least one unpaired. A state with 1.3 μB lies 0.05 eV lower in this cell. It was set aside, since it lies higher once each has its estimated correction for band filling. That estimate is rough for such a vacancy, so its moment is unsure. The crystal's gap in r²SCAN+rVV10 is 0.81 eV, and the vacancy leaves 3.0 holes in the valence band or near it. Electrons or holes crowd the band of so small a cell, and an estimate of that, 0.31 eV, has been taken off the energy. Even so, the vacancy's energy can lie 0.5 eV from a lone one's.", "A learned potential (PET-OMat) gave DFT its first guesses. It also pushed the atoms around this vacancy to look for other minima, and the lowest that it reached in that way led DFT to a higher form. 14 further starting structures for DFT had a new bond between two of the vacancy's anions, or one anion moved into the empty site. Those gave no clearly lower form. Also relaxed: Tm1 from a pushed guess, 0.11 eV higher, but 0.12 eV lower without our estimates for crowded bands (its largest move is Te's 0.84 Å and its shortest new contact is Te–Te at 2.82 Å); Tm2 from a pushed guess, 0.18 eV higher (its largest move is Te's 0.90 Å and its shortest new contact is Te–Te at 2.85 Å); Tm1 from its first guess, 0.22 eV higher (its largest move is Te's 0.20 Å); Tm2 from a starting structure with bonded anions, 0.71 eV higher; Tm1 from a starting structure with an anion in the empty site, 0.77 eV higher; Tm1 from a starting structure with bonded anions, 1.01 eV higher; Tm1 from a starting structure with bonded anions, 1.35 eV higher. A hybrid might put the form with bonded anions lowest, since a functional without exact exchange favours holes that are spread out. HSE with 34.5% exact exchange and spin–orbit coupling puts the Te–Te pair of CdTe's Cd vacancy 0.52 eV under the tetrahedral form (Kavanagh et al., arXiv:2103.00984).", "The remaining notes are on the crystal's structure and ground state.", "Learned potentials relaxed some other structures of this formula and put them higher, and DFT didn't calculate them, so one may still be lower.", "The ground state's band edges weren't searched for again with spin–orbit coupling, so its gap with that may be too wide."]}, "run_times": {"this_property": ["The learned potential PET-OMat, relaxations of a supercell with a vacancy (59 atoms, 2 defect positions): 63 s on 16 vCPUs (AMD EPYC).", "Our DFT code, r²SCAN+rVV10 relaxation in a fixed cell, 29 runs (9 k-points): from 47 s (59 atoms, 4 steps) to 6.0 min (59 atoms, 18 steps) on 16 vCPUs (AMD EPYC), summing to 80 min.", "Our DFT code, r²SCAN+rVV10 single point, 42 runs: from 13 s (20 atoms, 81 k-points) to 2.2 min (59 atoms, 3×3×3 k-mesh) on 16 vCPUs (AMD EPYC), summing to 66 min.", "Our DFT code, r²SCAN+rVV10 single point (20 atoms, 3×3×3 k-mesh): 18 s on 4 vCPUs (AMD EPYC).", "Together these used 39 vCPU-hours.", "Its runs, timed or not, include those on the perfect crystal, but not any shared ones behind its element's energy."]}}